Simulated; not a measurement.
{"formula": "Na2PdH4", "space_group": "I4/mmm", "property": "phonon spectrum", "method": {"name": "harmonic phonons by finite displacements in r²SCAN", "program": "The DFT code for the forces and phonopy 4.13 for the interpolation, with our own scripts for the force constants and sums", "known_error": "In our tests of r²SCAN on insulators without moments, the highest optical frequency at Γ, without any longitudinal shift, was typically 1.3% from the measured one (91 crystals) and the entropy at 298 K 1.2% (62), with nine in ten within about 6 and 4%, but one soft polar mode was 30% too low."}, "notes": ["The force constants are from frozen waves at 13 distinct wavevectors, on a superlattice that is at least 19 Å across.", "The LO–TO splitting is from Born charges and ε∞ found by perturbation theory with r²SCAN.", "The sums over the modes are given whether or not the crystal survives to each temperature, and leave out anharmonicity and thermal expansion.", "An instability between the calculated wavevectors could be missed, as could a weak one to a uniform strain.", "The Debye temperature is that of a Debye spectrum with the same mean frequency, and can lie far from the usual one, which rests on the sound waves.", "The dispersion's lines are in the reciprocal axes of the conventional cell, and run from Γ up to the wave that doubles the primitive cell. A point with * is interpolated, which is least sure for the lowest branches, and can make a real mode imaginary. At ζ = 0 the longitudinal modes have their shift for that direction.", "Wavevectors q are in the reciprocal axes of the conventional cell.", "The remaining notes are on the crystal's structure and ground state.", "The gap in r²SCAN is typically 20 to 30% too narrow, by our tests."], "values": {"has_imaginary_modes": false, "highest_frequency_cm-1": 1918, "optical_frequencies_at_gamma_cm-1": [145, 145, 146, 146, 150, 193, 423, 496, 496, 811, 816, 867, 867, 882, 1604, 1604, 1892, 1912], "frequencies_at_zone_boundary_cm-1": {"q = (1/2, 0, 1/2)": [51, 72, 111, 140, 147, 147, 147, 172, 178, 419, 449, 476, 829, 830, 852, 873, 877, 1554, 1653, 1900, 1910], "q = (0, 0, 1)": [73, 73, 112, 121, 121, 132, 163, 163, 239, 335, 335, 427, 839, 853, 869, 869, 883, 1602, 1602, 1889, 1918], "q = (1/2, 1/2, 0)": [78, 98, 100, 111, 113, 117, 155, 198, 203, 356, 472, 509, 812, 844, 854, 856, 869, 1601, 1603, 1903, 1913]}, "dispersion_cm-1": {"(ζ, 0, 0)": {"ζ = 0": [0, 0, 0, 145, 145, 146, 150, 193, 198, 423, 496, 496, 811, 816, 867, 869, 882, 1604, 1679, 1892, 1912], "ζ = 1/4*": [28, 29, 65, 134, 141, 148, 153, 184, 202, 435, 470, 488, 815, 821, 860, 871, 879, 1582, 1679, 1896, 1912], "ζ = 1/2": [55, 58, 103, 126, 133, 144, 151, 166, 213, 414, 439, 448, 830, 832, 852, 873, 878, 1554, 1667, 1900, 1910], "ζ = 3/4*": [69, 91, 94, 125, 125, 133, 158, 162, 229, 359, 372, 438, 836, 848, 861, 871, 880, 1577, 1629, 1894, 1915], "ζ = 1": [73, 73, 112, 121, 121, 132, 163, 163, 239, 335, 335, 427, 839, 853, 869, 869, 883, 1602, 1602, 1889, 1918]}, "(ζ, ζ, 0)": {"ζ = 0": [0, 0, 0, 145, 145, 146, 150, 193, 198, 423, 496, 496, 811, 816, 867, 869, 882, 1604, 1679, 1892, 1912], "ζ = 1/8*": [19, 31, 42, 138, 141, 143, 154, 194, 198, 430, 478, 498, 812, 820, 866, 868, 880, 1604, 1666, 1897, 1912], "ζ = 1/4": [39, 60, 77, 131, 132, 136, 153, 195, 200, 428, 446, 502, 813, 831, 861, 864, 875, 1603, 1644, 1902, 1909], "ζ = 3/8*": [59, 84, 102, 117, 121, 125, 153, 197, 202, 376, 464, 507, 812, 841, 856, 859, 871, 1601, 1618, 1904, 1909], "ζ = 1/2": [78, 98, 100, 111, 113, 117, 155, 198, 203, 356, 472, 509, 812, 844, 854, 856, 869, 1601, 1603, 1903, 1913]}, "(0, 0, ζ)": {"ζ = 0": [0, 0, 0, 145, 145, 146, 146, 193, 198, 423, 496, 496, 816, 839, 867, 867, 882, 1604, 1604, 1892, 1912], "ζ = 1/4*": [21, 21, 51, 140, 140, 151, 151, 185, 202, 424, 479, 479, 820, 843, 868, 868, 882, 1604, 1604, 1891, 1912], "ζ = 1/2": [44, 44, 88, 136, 136, 154, 154, 165, 217, 425, 428, 428, 828, 847, 868, 868, 882, 1603, 1603, 1890, 1915], "ζ = 3/4*": [64, 64, 107, 128, 128, 142, 159, 159, 233, 365, 365, 426, 835, 850, 869, 869, 883, 1602, 1602, 1890, 1918], "ζ = 1": [73, 73, 112, 121, 121, 132, 163, 163, 239, 335, 335, 427, 839, 853, 869, 869, 883, 1602, 1602, 1889, 1918]}}, "density_of_states": {"bin_width_cm-1": 100, "percent_of_modes": [12, 29, 2, 2, 12, 0, 0, 0, 24, 0, 0, 0, 0, 0, 0, 4, 5, 0, 2, 7]}, "mean_frequency_cm-1": 655, "mean_frequency_by_element_cm-1": {"Na": 151, "Pd": 118, "H": 1042}, "debye_temperature_of_the_mean_frequency_K": 1257, "widest_gap_cm-1": 671, "branch_groups": [{"branches": 9, "range_cm-1": [0, 239], "kinetic_energy_percent": {"Na": 66, "Pd": 32}}, {"branches": 3, "range_cm-1": [335, 509], "kinetic_energy_percent": {"H": 99}}, {"branches": 5, "range_cm-1": [811, 883], "kinetic_energy_percent": {"H": 99}}, {"branches": 2, "range_cm-1": [1554, 1680], "kinetic_energy_percent": {"H": 98}}, {"branches": 2, "range_cm-1": [1889, 1918], "kinetic_energy_percent": {"H": 100}}], "zero_point_energy_meV_per_atom": 121.9, "vibrational_free_energy_meV_per_atom": {"50 K": 122, "100 K": 119, "200 K": 109, "298 K": 92, "600 K": 13, "1000 K": -137}, "vibrational_entropy_J_per_K_mol_atoms": {"50 K": 2.2, "100 K": 6.5, "200 K": 13.5, "298 K": 18.8, "600 K": 30.7, "1000 K": 41.4}, "isochoric_heat_capacity_J_per_K_mol_atoms": {"50 K": 4.2, "100 K": 8.3, "200 K": 12.0, "298 K": 14.6, "600 K": 19.4, "1000 K": 22.2}, "isochoric_specific_heat_at_298_K_J_per_g_K": 0.652, "mean_on_site_force_constant_N_per_m": {"Na": 34, "Pd": 315, "H": 82}, "rms_displacement_along_one_axis_at_298_K_Å": {"Na": 0.15, "Pd": 0.121, "H": 0.195}, "rms_displacement_along_one_axis_at_0_K_Å": {"Na": 0.074, "Pd": 0.045, "H": 0.151}, "rms_displacement_by_axis_at_298_K_Å": {"Na": {"c": 0.141, "perpendicular to c": 0.154}, "Pd": {"c": 0.121, "perpendicular to c": 0.121}, "H": {"c": 0.226, "perpendicular to c": 0.177}}}, "structure": {"cell": {"a": 5.274, "c": 6.511}, "sites": [["Na", "4d", 0, 0.5, 0.25], ["Pd", "2a", 0, 0, 0], ["H", "8h", 0.22, 0.22, 0]], "relaxed_in": "r²SCAN", "starting_structure": "a calculated one from the Materials Project"}, "ground_state": {"method": "r²SCAN", "program": "dft", "energy_above_hull_meV_per_atom": 0, "magnetic_order": "none"}, "notes_on_the_results": {"notes": ["The optical frequencies at Γ are without the shift of the longitudinal modes, which takes none above the highest.", "The zone's boundary is listed only where a wave doubles the cell. The softest mode there has 80% of its kinetic energy on Pd and 17% on Na, and moves the atoms mostly perpendicular to c."]}, "run_times": {"this_property": ["r²SCAN single point, 7 runs (7 atoms, 256 k-points): 7 to 15 s each on 4 vCPUs (AMD EPYC), summing to 92 s.", "r²SCAN single point, 58 runs: from 6 s (14 atoms, 128 k-points) to 20 s (28 atoms, 64 k-points) on 16 vCPUs (AMD EPYC), summing to 13 min.", "r²SCAN DFPT permittivity and Born charges with their ground state (7 atoms, 192 k-points, further k-points of its own for the field's response): 13 s on 4 vCPUs (AMD EPYC).", "phonopy, phonon spectrum and thermal properties from given force constants (7 atoms): 3 s on 4 vCPUs (Intel Xeon).", "phonopy, phonon density of states from given force constants (7 atoms): 2 s on 4 vCPUs (Intel Xeon).", "phonopy, phonon dispersion from given force constants (7 atoms): 2 s on 4 vCPUs (Intel Xeon).", "Together these used 3.7 vCPU-hours."]}}